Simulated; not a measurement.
{"material": "amorphous SiO₂/largely crystalline HfO₂ with an oxide layer of 50% Ca and 50% Ga", "family": "dipole layers between amorphous silica and largely crystalline hafnia", "design": {"dopant": "Ca", "codopant": "Ga", "share": 50}, "added_cations_1e14_per_cm2": {"Ca": 3.63, "Ga": 3.63}, "method": "Learned potentials made this structure. NEP89 quenched the two films, and PET-MAD relaxed them, and then, with every mass set to 25 u, melted the middle of the stack at 5000 K, held it at 3200 K for 4.5 ps, cooled it to 1400 K in 9 ps and then to 100 K, and relaxed it. r²SCAN at 500 eV (PAW, Γ point, dipole correction) then relaxed it for up to 12 steps, towards 0.12 eV/Å. Atoms tagged 0 stayed where the potentials put them, and those tagged 2 moved as one body. The undoped stacks' and crystalline oxides' values were calculated beforehand in the DFT code, with the same PAW files. A threshold shift is the vacuum step of a blank, which is the same stack with a layer of HfO₂, less this stack's.", "check_against_measurements": "This method missed its check: for six elements, differences between mean shifts were 0.32 V off, where 0.25 was allowed and predicting no change gives 0.44. That supports a large change's direction, and not its size. The other quantities are unchecked. No measured shift was compared for Ca. No measured shift was compared for Ga.", "limits": "There is no silicon channel, gate metal or fixed charge, and the layer was put at the interface by hand. The potentials have no explicit long-range electrostatics. PET-MAD's energies favour large dipoles more than r²SCAN's do, so it probably exaggerates differences between layers. The slab's free faces can set its gap. The melt's height is fixed by an assumed volume for each oxide, which the added thickness mostly repeats.", "note": "This is one small glass. Its step scatters from glass to glass by 0.6 to 1.2 V, depending on the layer, so only the mean of many is a prediction. A state's shares are as the DFT code divides it among the atoms, and another division would give other shares.", "zero_of_the_shifts": "The blank only adds HfO₂ to HfO₂, which should shift nothing, yet its vacuum step lies 0.26 ± 0.05 V from that of the stack with no layer, for an unknown cause. So the zero of these shifts is unsure by about that much, and those from the blank were mostly more negative than the measured ones.", "threshold_shift_of_all_cells_V": {"mean": -0.454, "standard_error": 0.081, "cells": 127, "mean_from_the_stack_with_no_layer": -0.193}, "r2SCAN": {"vacuum_step_hafnia_less_silica_eV": -2.298, "slab_gap_eV": 2.906, "highest_filled_state_shares": {"Si": 0.04, "O": 0.94, "Hf": 0.0, "Ga": 0.0, "Ca": 0.02}, "lowest_empty_state_shares": {"Si": 0.0, "O": 0.39, "Hf": 0.61, "Ga": 0.0, "Ca": 0.0}, "threshold_shift_V": 1.031, "largest_force_left_eV_per_angstrom": 0.102, "dopants": {"Ca": {"effective_coordination_number": 4.74, "oxygen_bond_angstrom": 2.321, "share_of_its_oxygens_on_Si": 0.59, "share_of_its_oxygens_on_Hf": 0.41}, "Ga": {"effective_coordination_number": 3.83, "oxygen_bond_angstrom": 1.839, "share_of_its_oxygens_on_Si": 0.43, "share_of_its_oxygens_on_Hf": 0.5}}, "Si_O_Si_bridges": 42, "oxygens_on_one_Si": 12, "O_O_bonds": 0}, "structure_from_the_learned_potentials": {"cell_angstrom": [10.5, 10.5, 29.0], "elements": "Si O Si O O O O O O Si O O Si O O O Si O O O Si O O O Si O O O O O Si O Si Si Si Si Si Si O O O O O Si Si O O O Si O O Si O Si Si O O Si O Si O O O O Si O O O O O Si O O O O Hf O O O O Hf O O Hf O Hf Hf O O O O O Hf O Hf O Hf O Hf Hf Hf O Hf O Hf O Hf O Hf O O Hf O O Hf O Hf O O O O O O Hf Hf Hf Hf O O O O Hf O O O O O O O O O Hf O O O Ga Ga O O O O Ca O O O Ga Ca O Ga Ca Ca O", "tags": "110101100111101110000000111110101111000111001001001010011001101110010001122221121222121211112112111212122211222112112211121112211222222211112212111111111111111111", "positions_angstrom": [[0.978, 3.003, 11.651], [6.602, 2.615, 12.868], [9.562, 9.841, 6.699], [0.037, 8.153, 12.418], [8.583, 8.67, 6.091], [1.148, 1.511, 12.23], [2.968, 5.214, 14.443], [3.155, 3.699, 8.255], [9.185, 4.072, 5.995], [2.877, 6.746, 10.959], [3.577, 0.107, 10.111], [1.309, 9.32, 10.274], [8.106, 7.432, 9.674], [2.905, 9.26, 7.987], [3.674, 10.421, 12.882], [6.031, 3.439, 10.287], [2.798, 9.309, 9.612], [1.441, 1.63, 7.69], [7.373, 2.01, 6.174], [2.531, 6.176, 7.704], [7.741, 3.559, 6.626], [5.068, 5.57, 7.984], [2.299, 7.861, 5.764], [6.284, 1.317, 8.446], [4.372, 0.375, 11.497], [1.169, 3.031, 9.97], [9.55, 8.199, 9.911], [3.474, 5.481, 10.134], [7.933, 9.578, 12.836], [8.574, 0.166, 7.716], [6.661, 8.928, 12.009], [7.752, 3.458, 8.281], [2.978, 6.83, 14.173], [7.005, 2.462, 9.405], [5.509, 3.139, 11.817], [8.216, 9.755, 14.462], [7.122, 0.737, 7.189], [2.515, 6.272, 6.087], [0.587, 4.054, 7.71], [4.158, 7.42, 15.181], [5.852, 10.214, 11.422], [3.562, 8.015, 10.214], [2.121, 0.061, 5.786], [1.067, 1.28, 6.121], [0.028, 7.794, 13.997], [4.037, 5.784, 5.61], [10.129, 0.573, 5.787], [1.264, 6.75, 10.65], [3.575, 5.255, 8.539], [0.416, 9.106, 7.211], [9.989, 3.491, 11.932], [7.108, 8.424, 6.79], [1.578, 7.614, 14.557], [5.492, 5.781, 6.424], [1.964, 9.177, 6.661], [7.156, 7.973, 10.854], [5.767, 8.032, 12.977], [1.657, 3.068, 8.426], [7.347, 8.009, 8.35], [3.258, 4.011, 13.363], [8.353, 5.892, 9.649], [6.373, 9.893, 6.631], [3.144, 6.903, 12.546], [4.666, 4.328, 12.574], [0.36, 8.11, 10.818], [0.985, 2.749, 5.412], [1.237, 5.369, 5.539], [8.213, 2.006, 10.31], [6.233, 7.219, 6.158], [6.572, 4.59, 6.098], [0.334, 4.105, 6.109], [9.828, 6.383, 14.457], [9.63, 9.405, 17.751], [2.35, 8.174, 21.767], [0.588, 3.241, 23.583], [4.099, 7.061, 22.054], [5.845, 5.654, 21.568], [0.674, 1.585, 19.904], [4.06, 1.444, 19.736], [7.604, 0.434, 23.519], [4.194, 2.454, 17.715], [4.095, 3.245, 23.581], [0.594, 0.432, 23.525], [4.093, 1.81, 22.056], [9.338, 1.832, 18.046], [0.599, 7.058, 22.061], [9.288, 5.694, 19.509], [7.591, 3.244, 23.578], [6.99, 6.198, 15.371], [0.53, 6.886, 19.879], [9.497, 6.59, 17.6], [2.073, 4.037, 12.255], [9.342, 4.394, 23.156], [0.002, 4.042, 16.625], [6.005, 5.468, 19.503], [2.338, 0.398, 21.571], [9.344, 0.202, 19.389], [2.233, 6.769, 17.941], [7.47, 2.723, 18.309], [2.341, 4.393, 23.156], [2.365, 0.194, 19.488], [5.843, 2.925, 21.761], [0.621, 8.207, 18.197], [4.092, 5.685, 23.522], [0.589, 1.807, 22.054], [4.106, 8.493, 23.582], [9.19, 5.346, 15.997], [0.681, 9.51, 19.708], [5.844, 4.395, 23.15], [7.599, 8.494, 23.58], [5.85, 8.178, 21.759], [5.829, 10.462, 19.389], [2.104, 1.409, 17.755], [9.342, 5.654, 21.575], [2.185, 5.452, 19.424], [7.095, 8.945, 15.365], [9.352, 9.646, 23.152], [9.353, 8.175, 21.767], [7.859, 4.324, 19.517], [5.548, 6.328, 17.72], [7.631, 1.571, 19.985], [0.604, 8.49, 23.588], [0.369, 4.371, 19.432], [4.044, 7.919, 18.178], [0.663, 2.853, 18.115], [7.595, 1.81, 22.05], [5.852, 9.643, 23.151], [7.639, 9.617, 19.45], [4.092, 6.506, 19.84], [5.847, 0.401, 21.568], [7.59, 5.686, 23.528], [7.599, 7.061, 22.055], [4.096, 0.434, 23.524], [2.34, 2.922, 21.771], [9.348, 0.4, 21.564], [2.336, 5.649, 21.572], [3.932, 9.303, 19.706], [4.176, 0.925, 16.35], [2.672, 3.831, 18.388], [6.076, 1.349, 17.908], [0.593, 5.682, 23.533], [2.351, 9.643, 23.156], [7.687, 4.14, 16.763], [9.342, 2.928, 21.762], [4.406, 1.983, 11.529], [5.997, 5.02, 16.345], [2.352, 1.036, 13.504], [2.364, 9.288, 17.614], [5.001, 3.537, 16.191], [1.502, 0.253, 14.9], [8.046, 0.822, 14.704], [8.628, 1.698, 12.474], [5.569, 9.092, 17.853], [5.541, 3.7, 18.802], [7.585, 6.825, 19.863], [2.544, 0.175, 16.285], [5.699, 1.665, 14.739], [3.312, 2.562, 14.085], [5.962, 7.626, 14.684], [9.402, 4.096, 9.85], [7.623, 8.288, 17.517], [9.661, 8.978, 14.727]]}, "structure_after_r2SCAN": {"cell_angstrom": [10.5, 10.5, 29.0], "elements": "Si O Si O O O O O O Si O O Si O O O Si O O O Si O O O Si O O O O O Si O Si Si Si Si Si Si O O O O O Si Si O O O Si O O Si O Si Si O O Si O Si O O O O Si O O O O O Si O O O O Hf O O O O Hf O O Hf O Hf Hf O O O O O Hf O Hf O Hf O Hf Hf Hf O Hf O Hf O Hf O Hf O O Hf O O Hf O Hf O O O O O O Hf Hf Hf Hf O O O O Hf O O O O O O O O O Hf O O O Ga Ga O O O O Ca O O O Ga Ca O Ga Ca Ca O", "tags": "110101100111101110000000111110101111000111001001001010011001101110010001122221121222121211112112111212122211222112112211121112211222222211112212111111111111111111", "positions_angstrom": [[0.957, 3.035, 11.618], [6.741, 2.552, 12.848], [9.562, 9.841, 6.699], [0.213, 8.221, 12.351], [8.583, 8.67, 6.091], [1.031, 1.5, 12.107], [2.993, 5.109, 14.455], [3.155, 3.699, 8.255], [9.185, 4.072, 5.995], [2.882, 6.752, 10.945], [3.595, 0.147, 10.06], [1.298, 9.354, 10.17], [8.109, 7.401, 9.639], [2.905, 9.26, 7.987], [3.619, 10.331, 12.777], [6.068, 3.402, 10.323], [2.812, 9.333, 9.59], [1.441, 1.63, 7.69], [7.373, 2.01, 6.174], [2.531, 6.176, 7.704], [7.741, 3.559, 6.626], [5.068, 5.57, 7.984], [2.299, 7.861, 5.764], [6.284, 1.317, 8.446], [4.396, 0.315, 11.45], [1.151, 3.065, 9.957], [9.5, 8.233, 9.96], [3.503, 5.499, 10.135], [7.96, 9.364, 12.72], [8.574, 0.166, 7.716], [6.625, 8.816, 11.926], [7.752, 3.458, 8.281], [2.98, 6.712, 14.165], [7.028, 2.445, 9.397], [5.595, 3.078, 11.86], [8.283, 9.546, 14.33], [7.122, 0.737, 7.189], [2.515, 6.272, 6.087], [0.587, 4.054, 7.71], [4.176, 7.319, 15.188], [5.881, 10.161, 11.382], [3.563, 8.066, 10.278], [2.121, 0.061, 5.786], [1.067, 1.28, 6.121], [0.106, 7.681, 13.857], [4.037, 5.784, 5.61], [10.129, 0.573, 5.787], [1.283, 6.769, 10.57], [3.575, 5.255, 8.539], [0.416, 9.106, 7.211], [9.986, 3.554, 11.933], [7.108, 8.424, 6.79], [1.598, 7.503, 14.58], [5.492, 5.781, 6.424], [1.964, 9.177, 6.661], [7.074, 7.786, 10.82], [5.623, 8.052, 12.911], [1.657, 3.068, 8.426], [7.347, 8.009, 8.35], [3.243, 3.892, 13.368], [8.444, 5.887, 9.531], [6.373, 9.893, 6.631], [3.127, 6.815, 12.55], [4.704, 4.199, 12.674], [0.386, 8.136, 10.737], [0.985, 2.749, 5.412], [1.237, 5.369, 5.539], [8.258, 1.968, 10.268], [6.233, 7.219, 6.158], [6.572, 4.59, 6.098], [0.334, 4.105, 6.109], [9.936, 6.214, 14.095], [9.675, 9.046, 17.365], [2.428, 7.819, 21.278], [0.665, 2.886, 23.093], [4.176, 6.705, 21.564], [5.922, 5.299, 21.079], [0.73, 1.239, 19.432], [4.14, 1.097, 19.268], [7.681, 0.079, 23.03], [4.249, 2.116, 17.265], [4.172, 2.89, 23.091], [0.671, 0.077, 23.036], [4.17, 1.454, 21.566], [9.424, 1.494, 17.562], [0.676, 6.703, 21.571], [9.378, 5.319, 19.026], [7.668, 2.888, 23.089], [7.016, 5.908, 14.88], [0.611, 6.533, 19.404], [9.577, 6.212, 17.137], [2.106, 4.008, 12.214], [9.419, 4.038, 22.666], [0.102, 3.699, 16.113], [6.08, 5.102, 19.012], [2.415, 0.042, 21.081], [9.424, -0.125, 18.923], [2.286, 6.409, 17.452], [7.552, 2.363, 17.8], [2.418, 4.037, 22.666], [2.443, -0.18, 19.011], [5.92, 2.57, 21.271], [0.698, 7.86, 17.729], [4.169, 5.329, 23.032], [0.666, 1.452, 21.564], [4.183, 8.138, 23.093], [9.303, 5.004, 15.506], [0.77, 9.153, 19.255], [5.922, 4.039, 22.66], [7.676, 8.138, 23.091], [5.927, 7.822, 21.269], [5.871, 10.102, 18.899], [2.173, 1.066, 17.322], [9.42, 5.298, 21.085], [2.274, 5.112, 18.925], [7.162, 8.716, 15.198], [9.43, 9.29, 22.662], [9.43, 7.82, 21.277], [7.938, 3.98, 18.988], [5.656, 5.934, 17.228], [7.727, 1.266, 19.497], [0.681, 8.135, 23.098], [0.452, 4.019, 18.92], [4.129, 7.542, 17.569], [0.735, 2.504, 17.608], [7.672, 1.454, 21.56], [5.929, 9.287, 22.661], [7.698, 9.304, 19.062], [4.171, 6.146, 19.323], [5.924, 0.046, 21.079], [7.668, 5.331, 23.038], [7.676, 6.705, 21.565], [4.173, 0.079, 23.034], [2.418, 2.566, 21.281], [9.425, 0.045, 21.074], [2.413, 5.294, 21.083], [3.991, 8.956, 19.177], [4.222, 0.519, 15.958], [2.752, 3.49, 17.902], [6.159, 0.989, 17.415], [0.67, 5.327, 23.043], [2.428, 9.288, 22.666], [7.789, 3.817, 16.268], [9.419, 2.572, 21.272], [4.497, 1.91, 11.613], [6.114, 4.648, 15.83], [2.257, 0.953, 13.321], [2.408, 8.939, 17.153], [5.126, 3.158, 15.764], [1.368, 0.062, 14.619], [8.134, 0.614, 14.577], [8.772, 1.608, 12.382], [5.691, 8.689, 17.432], [5.613, 3.322, 18.366], [7.669, 6.469, 19.378], [2.57, -0.18, 15.856], [5.847, 1.228, 14.496], [3.102, 2.45, 14.066], [6.01, 7.432, 14.515], [9.417, 4.082, 9.809], [7.738, 7.872, 17.261], [9.696, 8.771, 14.637]]}, "run_times": ["melt and quench of 2 cells with the learned potential PET-MAD, 64 runs (162 atoms): 1,924 to 5,153 s each on 4 vCPUs (AMD EPYC, Intel Xeon).", "r²SCAN relaxation, 127 runs (162 atoms): 104 to 951 s each on 16 vCPUs (AMD EPYC, Intel Xeon).", "HSE06 single point, 4 runs (162 atoms): 453 to 1,264 s each on 16 vCPUs (AMD EPYC, Intel Xeon)."]}